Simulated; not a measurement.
{"formula": "Y6MgAl3", "space_group": "P2_1/m", "property": "plasma frequency and Fermi velocity", "method": {"name": "r²SCAN", "program": "The DFT code and BoltzTraP2 26.3.1", "known_error": "In our tests on 28 metals, its plasma frequencies missed the measured ones by 13% in the median and were mostly too high, most of all in the magnets Fe and FeSn, at 1.7 and 2.6 times the measured."}, "notes": ["BoltzTraP2 interpolated the bands from 2158 irreducible k-points. The sums over the Fermi surface are at 300 K, without spin–orbit coupling. The plasma frequency is Drude's, unscreened. All electrons are taken to have one mean free path λ, which isn't calculated. Correlations that make electrons heavier are left out."], "structure": {"cell": {"a": 9.294, "b": 5.182, "c": 11.38, "beta": 107.94}, "sites": [["Y", "2e", 0.0422, 0.25, 0.412], ["Y", "2e", 0.2374, 0.25, 0.9982], ["Y", "2e", 0.3744, 0.25, 0.3403], ["Y", "2e", 0.3944, 0.25, 0.6205], ["Y", "2e", 0.6778, 0.25, 0.2064], ["Y", "2e", 0.848, 0.25, 0.82], ["Mg", "2e", 0.5414, 0.25, 0.908], ["Al", "2e", 0.1212, 0.25, 0.7136], ["Al", "2e", 0.7255, 0.25, 0.5262], ["Al", "2e", 0.9637, 0.25, 0.1166]], "relaxed_in": "r²SCAN", "starting_structure": "a calculated one from the Alexandria database"}, "values": {"plasma_frequency_eV": 1.47, "rms_fermi_velocity_1e5_m_per_s": 1.67, "resistivity_times_mean_free_path_1e-16_ohm_m2": 41.7, "lowest_plasma_frequency_eV": 1.2, "highest_plasma_frequency_eV": 1.68, "resistivity_times_mean_free_path_along_best_axis_1e-16_ohm_m2": 35.6, "resistivity_times_mean_free_path_along_worst_axis_1e-16_ohm_m2": 57.5}, "ground_state": {"method": "r²SCAN", "program": "dft", "energy_above_hull_meV_per_atom": 61, "magnetic_order": "none"}, "notes_on_the_results": {"notes": ["The plasma frequency is 1.68 eV along b, 1.50 at 2° from a and 1.20 at 2° from the normal to the ab plane, with a root mean square of 1.47. On their own k-mesh, these sums have 0.78 states per eV and atom at the Fermi level.", "The resistivity times λ is 35.6 × 10⁻¹⁶ Ω m² along b, 37.8 at 2° from a and 57.5 at 2° from the normal to the ab plane, with a harmonic mean of 41.7."]}, "run_times": {"this_property": ["r²SCAN single point with band energies, 10 runs (20 atoms, 96 k-points): from 16 s (bands at 48 k-points) to 2.3 min (bands at 1,079 k-points) on 16 vCPUs (Intel Xeon), summing to 11 min.", "BoltzTraP2, band interpolation and Boltzmann transport, 5 runs (20 atoms): from 3 s (11 bands, 48 irreducible k-points) to 28 s (11 bands, 2,158 irreducible k-points) on 4 vCPUs (AMD EPYC), summing to 45 s.", "Together these used 2.9 vCPU-hours."]}}